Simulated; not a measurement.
{"formula": "ThNi5", "space_group": "P6/mmm", "property": "Bader charges", "method": {"name": "r²SCAN, with Bader's analysis of the density", "program": "our DFT code", "known_error": "In our tests on over 100 crystals, our DFT code's and VASP's mean charges of an element differed by 0.01 e in the median, and by about 0.3 e at most, in perchlorates, where our DFT code's match a calculation with all the electrons."}, "notes": ["A Bader charge is not an oxidation state: in a salt it's usually smaller, and in an alloy it also counts how the atoms share the space.", "Our own script averages the atoms' charges, and gives any maximum of the density on a bond between two like atoms of a non-metal or metalloid to those atoms.", "Electrons between the atoms, as in an electride, count as an atom's unless the density has a maximum there.", "The values leave out spin–orbit coupling."], "caution": "The crystal's structure or ground state is in some doubt; see the notes after the results.", "values": {"mean_charges_e": {"Th": 1.72, "Ni": -0.34}, "mean_basin_volumes_Å3": {"Th": 20.0, "Ni": 12.5}}, "structure": {"cell": {"a": 4.905, "c": 3.951}, "sites": [["Th", "1a", 0, 0, 0], ["Ni", "2c", "1/3", "2/3", 0], ["Ni", "3g", 0.5, 0, 0.5]], "relaxed_in": "r²SCAN", "starting_structure": "a measured one from the Crystallography Open Database"}, "ground_state": {"method": "r²SCAN", "program": "our DFT code", "energy_above_hull_meV_per_atom": 0, "magnetic_order": "ferromagnetic"}, "notes_on_the_results": {"notes": ["The remaining notes are on the crystal's structure and ground state.", "DFT often gives a metal weak moments that the real one lacks, so this one's may not be real."]}, "run_times": {"this_property": ["Our DFT code, r²SCAN single point with Bader charges (6 atoms, 1,300 k-points, spin-polarised): 43 s on 4 vCPUs (AMD EPYC)."]}}